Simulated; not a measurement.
{"formula": "La8Ge3AsTe4", "space_group": "R-3m", "property": "optical response and colour of a metal", "method": {"name": "r²SCAN+rVV10", "program": "dft", "known_error": "In our tests on 21 metals, its reflectance near 633 nm missed the measured one by 4 percentage points in the median, but by 19 to 28 in copper, TiN and AuAl₂, and in an earlier test by 38 in VN."}, "notes": ["The spectrum is that of independent particles, without local fields or spin–orbit coupling. The free electrons' damping isn't calculated, but taken as 0.1 eV. The transitions between bands are smeared by 0.1 eV, and their lifetimes, which would smooth peaks and dips, are left out.", "A reflectance is a flat surface's at normal incidence, and the colour is that of its mirror reflection in daylight. They and ε are means over polarisations. The film is free-standing and has that mean ε, and the sunlight is AM1.5G. The sphere is far smaller than the wavelength, and a value for a range is a mean over photon energy. The dip is the lowest clear local minimum from 390 to 750 nm, and its place is only rough.", "r²SCAN+rVV10 misplaces the f levels of La, so the transitions from or to them are unreliable.", "The lowest plasmon is taken as the first energy at which ε₁ rises through zero with an ε₂ under 2, or under 5 if that zero is sharp. The strongest peak of energy loss can lie far higher."], "structure": {"cell": {"a": 8.944, "c": 22.363}, "sites": [["La", "6c", 0, 0, 0.2418], ["La", "18h", 0.1656, 0.8344, 0.092], ["Ge", "9d", 0.5, 0, 0.5], ["As", "3b", 0, 0, 0.5], ["Te", "3a", 0, 0, 0], ["Te", "9e", 0.5, 0, 0]], "relaxed_in": "r²SCAN+rVV10", "starting_structure": "a calculated one from the Alexandria database"}, "values": {"unscreened_plasma_energy_of_free_electrons_eV": 2.35, "least_unscreened_plasma_energy_over_polarisations_eV": 2.28, "polarisation_of_plasmon_and_onset": "none, as they are those of the mean ε", "lowest_plasmon_eV": 0.6, "interband_onset_eV": null, "width_of_clear_window_above_plasmon_eV": 0.04, "reflectance_percent": {"450 nm": 34, "550 nm": 32, "633 nm": 30, "650 nm": 30}, "permittivity_at_633_nm": {"ε1": 6.7, "ε2": 6.8}, "dip_in_reflectance": {"wavelength_nm": 630, "reflectance_percent": 30}, "interband_ε2": {"0.5 eV": 0.44, "0.75 eV": 2.5, "1 eV": 7.3, "1.25 eV": 9.6, "1.5 eV": 9.8, "2 eV": 6.6, "3 eV": 9.1, "5 eV": 9.2}, "colour_CIELAB": {"L*": 63, "a*": -1, "b*": -4, "C*": 4}, "sunlight_absorbed_by_an_opaque_piece_percent": 66, "daylight_through_a_10_nm_film_percent": 47, "width_of_hyperbolic_range_eV": 0.0, "absorption_of_a_small_sphere_in_water_um2_per_um3": {"400 to 700 nm": 12, "700 to 1350 nm": 5.8}, "mean_interband_ε2_from_800_to_2500_nm": 6.3}, "ground_state": {"method": "r²SCAN+rVV10", "program": "dft", "energy_above_hull_meV_per_atom": 0, "magnetic_order": "none"}, "notes_on_the_results": {"notes": ["The free electrons' plasma energy is 2.35 eV (2.4 across c and 2.3 along c). With the transitions between bands, the lowest plasmon lies at 0.60 eV, where the mean ε₁ rises through zero and ε₂, with the free electrons' part, is 3.1. With such a loss a zero counts only if its width is under a fifth of its energy, and this one's width is 0.09 eV, which depends on the assumed damping.", "Up to 8 eV, the mean ε₂ of the transitions between bands has local peaks of 10 at 1.4 eV, 9.2 at 2.9 eV and 10 at 4.2 eV. It is already over 1 at 0.3 eV, the lowest energy that is looked at, so no onset is given. But it falls under 1 higher up. Counting only energies below 5 eV, it stays there longest from 0.39 eV, and that stretch ends at 0.64 eV. It stays under 1 from the plasmon up to 0.64 eV, which is a clear window of 0.04 eV, less than the transitions are smeared by.", "At 633 nm, depending on the polarisation, it reflects 28% across c and 33% along c, a contrast of 5 points.", "Between 0.5 and 5 eV, a small sphere of it in water absorbs with its most prominent peak at 0.56 eV, where its cross-section for each volume is 16 μm² per μm³ and ε is −2.4 + 3.1i for the polarisation that absorbs most. By 5 eV that cross-section has risen further, to 45. The sphere's plasmon needs ε₁ near −3.5 and a small ε₂.", "From 5.18 eV to 5.83 eV, ε₁ is negative for one polarisation and positive for another, and that is the widest of several such stretches. But to count as hyperbolic it has to be larger in size than ε₂ in both, and no such range is 0.05 eV wide. Within that stretch it comes nearest at 5.64 eV, where ε is 0.97 + 8.4i across c and −0.85 + 7.6i along c."]}, "run_times": {"this_property": ["r²SCAN+rVV10 single point with independent-particle optics (16 atoms, 5×5×5 k-mesh, 341 bands, k·p interpolation between the k-points): 95 s on 16 vCPUs (AMD EPYC)."]}}